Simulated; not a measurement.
{"formula": "BaGaPO", "space_group": "P3m1", "property": "lattice thermal conductivity", "of": {"temperature_K": 600}, "method": {"name": "the phonons' Boltzmann equation with three-phonon, four-phonon and isotope scattering, and wave-like tunnelling between branches, on forces from r²SCAN", "program": "The DFT code, phono3py 4.13 and FourPhonon 1.3, with our own scripts for the force constants", "known_error": "In our test of r²SCAN near 300 K on 7 crystals with such strongly damped phonons, it was typically a factor of 1.4 from the measured value, and mostly too low."}, "notes": ["The crystal is taken as perfectly ordered, and any mixing of its elements on one kind of site, as in a solid solution, would usually lower the conductivity, and greatly if their masses differ widely.", "The conductivity is a mean over directions, for the perfect lattice as it is at 0 K, whether or not that survives to this temperature.", "The force constants were fitted to the forces in 150 randomly displaced supercells, with Born charges found by perturbation theory with r²SCAN.", "The strongest bonds set the cubic forces' share, which says little of a loosely held atom.", "The carriers' medians are weighted by the heat that each mode carries, and that of the free path needn't be the product of the other two. These medians follow whichever modes still carry the heat, so more scattering can raise them.", "Branches are counted from the lowest at each wavevector.", "The phonons' mesh has 3,971 wavevectors, and a listed mode's share of the heat is that of all its equivalent wavevectors together. The modes nearest Γ also stand for the longer waves that the mesh misses, so their shares, and those of the lowest frequencies, depend on the mesh. The four-phonon rates are sampled at random, so the lifetime and share of a mode that is scattered mostly that way can be far off.", "Tunnelling between branches is in the conductivity, and is left out of the shares of the heat and of the medians.", "Wavevectors q are in the reciprocal axes of the conventional cell.", "The remaining notes are on the crystal's structure and ground state.", "The gap in r²SCAN is typically 20 to 30% too narrow, by our tests."], "caution": "Some of these results are doubtful; see the notes after them.", "values": {"conductivity_W_per_m_K": 2.4, "conductivity_by_axis_W_per_m_K": {"a": 2.7, "b": 2.7, "c": 1.9}, "isotopically_pure_conductivity_W_per_m_K": 2.4, "conductivity_in_100_nm_grains_W_per_m_K": 1.9, "conductivity_by_axis_within_one_100_nm_grain_W_per_m_K": {"a": 2.2, "b": 2.2, "c": 1.2}, "frequency_below_which_heat_is_carried_in_100_nm_grains_cm-1": {"50%": 63, "90%": 166}, "percent_of_heat_by_the_lowest_three_branches_in_100_nm_grains": 67, "lattice_thermal_diffusivity_mm2_per_s": 1.3, "isochoric_heat_capacity_MJ_per_m3_K": 1.84, "heat_carriers": {"median_free_path_nm": 11, "median_speed_km_per_s": 2.3, "median_lifetime_ps": 4.5, "percent_of_heat_capacity_that_carries_half_the_heat": 1.7}, "frequency_below_which_heat_is_carried_cm-1": {"50%": 49, "90%": 154}, "percent_of_heat_by_frequency_cm-1": {"0 to 25": 19, "25 to 50": 32, "50 to 75": 14, "75 to 100": 9, "100 to 125": 9, "125 to 150": 6, "150 to 175": 4, "175 to 200": 1, "200 to 225": 0, "225 to 250": 1, "over 250": 5}, "percent_of_heat_by_branch": {"1": 23, "2": 27, "3": 25, "4": 6, "5": 8, "6": 6, "7 to 12": 5}, "modes_that_carry_the_most_heat": [{"branch": 3, "at": "q = (1/19, 0, 0)", "equivalent_wavevectors": 6, "frequency_cm-1": 26, "speed_km_per_s": 5.2, "lifetime_ps": 24, "percent_of_heat": 3.7}, {"branch": 1, "at": "q = (1/19, 0, 0)", "equivalent_wavevectors": 6, "frequency_cm-1": 13, "speed_km_per_s": 2.9, "lifetime_ps": 61, "percent_of_heat": 2.9}, {"branch": 2, "at": "q = (0, 1/19, 1/11)", "equivalent_wavevectors": 6, "frequency_cm-1": 16, "speed_km_per_s": 2.8, "lifetime_ps": 66, "percent_of_heat": 2.7}, {"branch": 2, "at": "q = (1/19, 0, 0)", "equivalent_wavevectors": 6, "frequency_cm-1": 13, "speed_km_per_s": 2.8, "lifetime_ps": 51, "percent_of_heat": 2.3}, {"branch": 1, "at": "q = (0, 1/19, 1/11)", "equivalent_wavevectors": 6, "frequency_cm-1": 14, "speed_km_per_s": 1.9, "lifetime_ps": 110, "percent_of_heat": 2.1}, {"branch": 3, "at": "q = (1/19, 0, 1/11)", "equivalent_wavevectors": 6, "frequency_cm-1": 31, "speed_km_per_s": 4.2, "lifetime_ps": 22, "percent_of_heat": 2.0}, {"branch": 3, "at": "q = (0, 0, 1/11)", "equivalent_wavevectors": 2, "frequency_cm-1": 22, "speed_km_per_s": 4.4, "lifetime_ps": 43, "percent_of_heat": 1.7}, {"branch": 1, "at": "q = (1/19, 0, 1/11)", "equivalent_wavevectors": 6, "frequency_cm-1": 17, "speed_km_per_s": 2.5, "lifetime_ps": 52, "percent_of_heat": 1.6}], "heat_capacity_weighted_anharmonic_linewidth_percent_of_frequency": 5.0, "cubic_forces_at_classical_thermal_displacements_percent_of_harmonic": 27, "four_phonon_percent_of_heat_carrying_phonons_scattering": 16, "tunnelling_percent_of_conductivity": 6}, "structure": {"cell": {"a": 4.032, "c": 6.189}, "sites": [["Ba", "1a", 0, 0, 0], ["Ga", "1b", "1/3", "2/3", 0.4628], ["P", "1c", "2/3", "1/3", 0.5901], ["O", "1b", "1/3", "2/3", 0.1622]], "relaxed_in": "r²SCAN", "starting_structure": "a calculated one from the Open Quantum Materials Database"}, "ground_state": {"method": "r²SCAN", "program": "dft", "energy_above_hull_meV_per_atom": 71, "magnetic_order": "none"}, "notes_on_the_results": {"notes": ["The conductivity would be 21% higher without four-phonon scattering, and 1% lower in the relaxation-time approximation.", "Our own correction for the longest sound waves, which phono3py's mesh samples poorly, gives 9% of the conductivity.", "The grains' walls are taken to scatter every phonon. The conductivity in grains includes 0.15 W/(m K) of tunnelling, which was calculated again with the walls' scattering added to the modes' widths. The values by axis within one grain include tunnelling.", "Tunnelling isn't calculated again for the mean values without four-phonon scattering and with one isotope of each element, but is held at 0.15 W/(m K).", "By the fitted force constants, the lowest optical mode at Γ is 89 cm⁻¹, moving the atoms mostly perpendicular to c, with 43% of its kinetic energy on Ga, 40% on Ba and 16% on P; and the lowest mode of the waves that double the cell, at L, is 42 cm⁻¹, moving the atoms mostly along c, with 84% of its kinetic energy on Ba. A mode can be low because its atoms are heavy, so these shares needn't show which atom is held most loosely.", "At 600 K its phonons are strongly damped. Heat then also shifts their frequencies, which is left out, and can change the value by a third or more.", "A separate calculation of its harmonic spectrum, by frozen waves, found no imaginary mode at its own wavevectors."]}, "run_times": {"this_property": ["Drawing of randomly displaced supercells: 1 s on 4 vCPUs (AMD EPYC).", "r²SCAN single point, 154 runs: from 6 s (16 atoms, 2×2×2 k-mesh) to 32 s (32 atoms, 12 k-points) on 4 vCPUs (Intel Xeon), summing to 34 min.", "r²SCAN DFPT permittivity and Born charges with their ground state (4 atoms, 240 k-points, 756-point k-mesh for the density and further k-points of its own for the field's response): 1.7 min on 4 vCPUs (Intel Xeon).", "phono3py and FourPhonon, phonon Boltzmann transport with three-phonon scattering and randomly sampled four-phonon processes, after a fit of force constants to given forces (4 atoms, 3,971 three-phonon q-points): 4.0 min on 16 vCPUs (AMD EPYC).", "Together these used 3.4 vCPU-hours."]}}